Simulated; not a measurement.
{"formula": "MgZnO2", "space_group": "Pmc2_1", "property": "a dopant's or impurity's charge states, levels and formation energy", "of": {"defect": "Bi on Mg's site"}, "series": ["Guests on Mg's site in MgZnO2 (Pmc2_1)", "Bi on Mg's site in different crystals"], "results": {"r²SCAN": {"method": {"name": "r²SCAN supercell at one k-point, searched from several starting structures in PBEsol, corrected for its size, and set against HSE06's band edges, with the energies of the states that are stable or nearly so from a larger supercell of 160 atoms", "program": "VASP 6.6.1 for the supercells and the alignment of the band edges, and our DFT code for the host's permittivities, gap in HSE06 and competing phases, with our own scripts for the search, the relaxations and the size correction", "known_error": "As it's run here, against 16 measured levels of s and p elements on a site (12 in Si or Ge), this method was 0.09 eV off on average, or 7% of the gap (34% at worst), where guessing mid-gap is 31% off. That passed our mark. It gave no value for 2 more. The tests of the method as it's run here weren't blind: the calculation, and our rules for which values count, were refined after results on those cases had been seen, though nothing was fitted to them. Formation energies were checked only for 8 interstitial 3d metals in Si, and were 0.43 eV (16%) from measured ones on average, and mostly too low.", "formation_energies": "They are VASP's, all lowered by 0.10 eV, which is our DFT code's difference from it on single points at a charge of +1, each with its own elements. That is because VASP's PAW files here are lighter."}, "values": {"host_band_gap_in_HSE06_eV": 3.87, "stable_charges": [1, 0], "further_charges_may_be_stable": true, "transition_levels": [{"charges": "+1/0", "rests_on": "the carrier's orbital in the distorted cell without it, which avoids self-interaction", "above_valence_band_eV": 3.71, "below_conduction_band_eV": 0.15, "kind": "electron localised at the defect"}], "formation_energy_with_fermi_level_at_valence_band_top_eV": {"+1": -1.62, "0": 2.09}, "formation_energy_with_fermi_level_in_mid_gap_eV": 0.31, "growth_for_these_energies": {"favours_the_defect": "most", "chemical_potentials_from_elements_at_0_K_eV": {"Bi": 0.0, "Mg": -3.81}, "in_equilibrium_with": ["the phases into which the crystal would decompose, in its place", "elemental Bi", "solid Bi₂O₃ from the Materials Project", "solid MgO from the Materials Project"]}, "unpaired_electrons": {"+1": 0, "0": 1}}, "bader_charges": {"method": "Bader's partition of r²SCAN's density in our DFT code, on VASP's structures and spins, in units of e. They are usually much smaller than formal charges.", "by_the_cell's_charge": {"+2": {"guest": 2.04, "atom_that_it_replaces": 1.74, "nearest_neighbours": [{"element": "O", "count": 4, "mean_charge": -1.27, "in_the_perfect_crystal": -1.5}]}, "+1": {"guest": 1.83, "atom_that_it_replaces": 1.74, "nearest_neighbours": [{"element": "O", "count": 4, "mean_charge": -1.36, "in_the_perfect_crystal": -1.5}]}}}, "second_code": {"method": "Our DFT code repeated the stable states in r²SCAN as single points on VASP's structures and spins, with its own PAW files and its own energies of the elements. It then searched each for a lower electronic state, with the spin free and the atoms held. The structures, the band edges, any change in a larger supercell and any hydrogen-like estimate are taken from the first calculation, so those aren't checked. For a localised carrier only the closed shell at its structure was repeated, since its energy is taken from that.", "levels_above_valence_band": {"(+1/0)": {"VASP_eV": 3.71, "dft_eV": 3.75, "difference_as_percent_of_the_gap": 1.1}}, "formation_energy_from_the_elements_in_mid_gap": {"VASP_eV": 4.22, "dft_eV": 4.12}, "search_by_charge": {"+2": "It found no state more than 0.05 eV lower.", "+1": "It found no state more than 0.05 eV lower."}}}, "HSE06": {"method": {"name": "HSE06 supercell at one k-point, with the atoms relaxed from where r²SCAN left them after a search in PBEsol, and corrected for its size, with r²SCAN's changes of energy in a larger supercell of 160 atoms", "program": "Our DFT code, after the semilocal runs in VASP 6.6.1, with our own scripts for the search, the relaxations and the size correction", "known_error": "As it's run here, against 18 measured levels of s and p elements on a site (13 in Si or Ge), this method was 0.08 eV off on average, or 9% of the gap (36% at worst), and mostly too high, where guessing mid-gap is 32% off. That passed our mark. The tests of the method as it's run here weren't blind: the calculation, and our rules for which values count, were refined after results on those cases had been seen, though nothing was fitted to them."}, "values": {"host_band_gap_eV": 3.87, "stable_charges": [1, 0], "further_charges_may_be_stable": true, "transition_levels": [{"charges": "+1/0", "rests_on": "a hydrogen-like model with r²SCAN's band mass", "above_valence_band_eV": 3.78, "below_conduction_band_eV": 0.08, "kind": "shallow donor"}]}}, "DD-RSH-CAM": {"method": {"name": "DD-RSH-CAM supercell at one k-point, with the atoms relaxed from where r²SCAN left them after a search in PBEsol, and corrected for its size, with r²SCAN's changes of energy in a larger supercell of 160 atoms", "program": "Our DFT code, after the semilocal runs in VASP 6.6.1, with our own scripts for the search, the relaxations and the size correction", "known_error": "As it's run here, against 16 measured levels of s and p elements on a site (13 in Si or Ge), this method was 0.10 eV off on average, or 10% of the gap (42% at worst), and mostly too high, where guessing mid-gap is 31% off. That passed our mark. It gave no value for 2 more. The tests of the method as it's run here weren't blind: the calculation, and our rules for which values count, were refined after results on those cases had been seen, though nothing was fitted to them."}, "values": {"host_band_gap_eV": 5.73, "stable_charges": [1, 0], "further_charges_may_be_stable": true, "transition_levels": [{"charges": "+1/0", "above_valence_band_eV": 5.52, "below_conduction_band_eV": 0.21}]}}}, "formation_energy_from_the_elements_in_mid_gap": {"about": "The guest comes from its element at 0 K, and any atom that it replaces returns to its own, so no compound limits their chemical potentials. The Fermi level is in the middle of HSE06's gap, and each method has its own lowest charge there. The elements have r²SCAN's structures and magnetic orders in each method, but for weak moments and moves worth under 0.05 eV, and any change that r²SCAN found in a larger supercell is added in each. Unless it's noted otherwise, the r²SCAN and rev-vdW-DF2 values are VASP's, shifted by our DFT code's difference from it on single points in r²SCAN. The HSE06 value comes from the same code and supercells as its levels, with no dispersion forces. The rev-vdW-DF2 value comes from single points in VASP on r²SCAN's structures and spins, at each charge within 0.5 eV of the lowest in r²SCAN. HSE06's and rev-vdW-DF2's formation energies haven't been checked against measurements.", "r²SCAN": {"program": "VASP, shifted towards our DFT code", "charge": 1, "energy_eV": 4.12}, "HSE06": {"program": "our DFT code", "charge": 1, "energy_eV": 4.28, "by_charge_with_fermi_level_at_valence_band_top_eV": {"+1": 2.34}}, "rev-vdW-DF2": {"program": "VASP, shifted towards our DFT code", "charge": 1, "energy_eV": 3.93}, "agreement": {"on_the_sign": "they agree", "spread_eV": 0.35, "spread_as_percent_of_the_mean_size": 9}}, "explaining_quantities": {"about": "These are for the first supercell, and the charges that came out stable, except those whose energy is only an estimate. Each functional relaxes from the last one's structure, and stops once it's predicted to gain under 8 meV more (16 in r²SCAN, after its first step), so distances may be a few hundredths of an Å off its own minimum, or still the last one's. One k-point can split bonds that should be equal, by as much as 6% for a soft centre in a narrow gap, and so a splitting of that size doesn't show a real distortion. A guest's move off its site may be false too. Orbitals are Kohn–Sham ones at the supercell's one k-point, which misses the band edges, and count from that functional's own valence-band top with no correction for the cell's charge, so they aren't transition levels. The nearest atoms needn't all be bonded.", "host_band_edges_on_r²SCAN's_structure_with_the_mean_potentials_aligned": {"r²SCAN": {"valence_band_top_eV": 0.0, "conduction_band_bottom_eV": 2.66}, "HSE06": {"valence_band_top_eV": -0.92, "conduction_band_bottom_eV": 2.95}}, "host_static_permittivity_in_r²SCAN_principal_values": [6.5, 6.9, 7.7], "r²SCAN": {"moments_and_shares": "within VASP's atomic spheres", "nearest_atoms_of_the_replaced_atom_Å": {"O": [1.96, 1.96, 1.97, 1.97]}, "by_charge": {"+2": {"is_settled": false, "no_atom_moved_in_this_functional": true, "nearest_atoms_Å": {"O": [2.13, 2.13, 2.14, 2.16]}, "guest_off_its_site_Å": 0.05, "largest_move_of_a_host_atom_Å": 0.22, "the_cell's_moment_μB": 1, "moment_on_the_guest_μB": 0.05, "highest_filled_orbital": {"eV": -0.07, "percent_on_the_guest": 15}, "lowest_empty_orbital": {"eV": 0.65, "percent_on_the_guest": 17}}, "+1": {"no_atom_moved_in_this_functional": true, "nearest_atoms_Å": {"O": [2.19, 2.2, 2.2, 2.27]}, "guest_off_its_site_Å": 0.06, "largest_move_of_a_host_atom_Å": 0.35, "the_cell's_moment_μB": 0, "highest_filled_orbital": {"eV": 0.45, "percent_on_the_guest": 14}, "lowest_empty_orbital": {"eV": 3.5, "percent_on_the_guest": 9}}, "0": {"nearest_atoms_Å": {"O": [2.24, 2.24, 2.37, 2.51]}, "guest_off_its_site_Å": 0.34, "largest_move_of_a_host_atom_Å": 0.66, "percent_of_the_trapped_carrier_on_the_guest": 49}}}, "HSE06": {"moments_and_shares": "Hirshfeld's and Voronoi's, in our DFT code", "nearest_atoms_of_the_replaced_atom_Å": {"O": [1.96, 1.96, 1.97, 1.98]}, "by_charge": {"+3": {"is_settled": false, "nearest_atoms_Å": {"O": [1.99, 1.99, 2.0, 2.02]}, "guest_off_its_site_Å": 0.13, "largest_move_of_a_host_atom_Å": 0.23, "the_cell's_moment_μB": 0, "highest_filled_orbital": {"eV": -0.23, "percent_on_the_guest": 0}, "lowest_empty_orbital": {"eV": 1.9, "percent_on_the_guest": 24}}, "+2": {"is_settled": false, "nearest_atoms_Å": {"O": [2.1, 2.1, 2.11, 2.12]}, "guest_off_its_site_Å": 0.05, "largest_move_of_a_host_atom_Å": 0.17, "the_cell's_moment_μB": 1, "moment_on_the_guest_μB": 0.14, "highest_filled_orbital": {"eV": 0.47, "percent_on_the_guest": 20}, "lowest_empty_orbital": {"eV": 2.08, "percent_on_the_guest": 20}}, "+1": {"nearest_atoms_Å": {"O": [2.18, 2.18, 2.18, 2.25]}, "guest_off_its_site_Å": 0.05, "largest_move_of_a_host_atom_Å": 0.33, "the_cell's_moment_μB": 0, "highest_filled_orbital": {"eV": 0.94, "percent_on_the_guest": 17}, "lowest_empty_orbital": {"eV": 4.75, "percent_on_the_guest": 5}}}}, "DD-RSH-CAM": {"moments_and_shares": "Hirshfeld's and Voronoi's, in our DFT code", "nearest_atoms_of_the_replaced_atom_Å": {"O": [1.96, 1.96, 1.96, 1.97]}, "by_charge": {"+3": {"is_settled": false, "nearest_atoms_Å": {"O": [1.96, 1.96, 1.97, 2.0]}, "guest_off_its_site_Å": 0.11, "largest_move_of_a_host_atom_Å": 0.2, "the_cell's_moment_μB": 0, "highest_filled_orbital": {"eV": -0.28, "percent_on_the_guest": 0}, "lowest_empty_orbital": {"eV": 4.03, "percent_on_the_guest": 25}}, "+2": {"is_settled": false, "nearest_atoms_Å": {"O": [2.07, 2.08, 2.08, 2.09]}, "guest_off_its_site_Å": 0.04, "largest_move_of_a_host_atom_Å": 0.15, "the_cell's_moment_μB": 1, "moment_on_the_guest_μB": 0.12, "highest_filled_orbital": {"eV": 0.94, "percent_on_the_guest": 25}, "lowest_empty_orbital": {"eV": 4.3, "percent_on_the_guest": 21}}, "+1": {"nearest_atoms_Å": {"O": [2.17, 2.17, 2.18, 2.24]}, "guest_off_its_site_Å": 0.04, "largest_move_of_a_host_atom_Å": 0.31, "the_cell's_moment_μB": 0, "highest_filled_orbital": {"eV": 1.46, "percent_on_the_guest": 20}, "lowest_empty_orbital": {"eV": 6.63, "percent_on_the_guest": 6}}, "0": {"nearest_atoms_Å": {"O": [2.2, 2.2, 2.36, 2.5]}, "guest_off_its_site_Å": 0.33, "largest_move_of_a_host_atom_Å": 0.64, "the_cell's_moment_μB": 1, "moment_on_the_guest_μB": 0.46, "highest_filled_orbital": {"eV": 4.12, "percent_on_the_guest": 40}, "lowest_empty_orbital": {"eV": 6.56}}}}}, "structure": {"host": {"relaxed_in": "r²SCAN", "relaxed_by": "our DFT code", "cell": {"a": 3.265, "b": 5.614, "c": 5.153}, "sites": [["Mg", "2a", 0, 0.1706, 0], ["Zn", "2b", 0.5, 0.333, 0.5002], ["O", "2a", 0, 0.1638, 0.6163], ["O", "2b", 0.5, 0.3324, 0.1146]], "starting_structure": "an ordered model of a disordered alloy, made by putting other elements into a structure from the Materials Project or the Crystallography Open Database and relaxing it with the learned potential PET-OMat"}, "defect_in_r²SCAN": {"supercell_vectors_Å": [[-6.529, 5.614, 5.153], [-6.529, 5.614, -5.153], [-6.529, -5.614, 5.153]], "the_16_nearest_atoms_from_the_guest_by_charge_Å": {"+2, not settled": [["O", -1.76, 1.03, 0.62], ["O", 1.76, 1.03, 0.62], ["O", 0.0, -2.04, 0.65], ["O", 0.0, -0.02, -2.16], ["O", 0.0, -0.01, 3.02], ["Zn", -1.69, 0.98, 2.67], ["Zn", 1.69, 0.98, 2.67], ["Mg", 0.0, -1.95, 2.68], ["Mg", -3.36, 0.02, -0.04], ["Zn", -1.72, 0.99, -2.71], ["Zn", 1.72, 0.99, -2.71], ["Mg", 3.36, 0.02, -0.04], ["Zn", -1.72, -2.89, -0.06], ["Zn", 1.72, -2.89, -0.06], ["Mg", 0.0, -1.96, -2.74], ["Zn", -1.66, 2.94, -0.06]], "+1": [["O", 0.01, -2.05, 0.78], ["O", 1.8, 1.02, 0.74], ["O", -1.8, 1.02, 0.74], ["O", 0.01, -0.06, -2.27], ["O", 0.0, -0.02, 3.2], ["Zn", -1.69, 0.95, -2.63], ["Zn", 1.71, 0.96, -2.63], ["Zn", -1.67, 2.88, 0.05], ["Zn", -1.68, -2.88, 0.05], ["Zn", 1.68, 2.89, 0.05], ["Mg", 0.01, -2.0, -2.68], ["Mg", -3.34, 0.01, 0.06], ["Zn", 1.69, -2.88, 0.05], ["Mg", 3.35, 0.01, 0.06], ["Zn", -1.67, 0.95, 2.75], ["Zn", 1.68, 0.95, 2.75]], "0": [["O", -1.84, 0.78, 1.01], ["O", 1.84, 0.79, 1.01], ["O", -0.01, -0.24, -2.36], ["O", -0.01, -2.27, 1.06], ["Zn", 1.72, 0.78, -2.46], ["Zn", -1.73, 0.78, -2.46], ["Zn", -1.66, 2.63, 0.27], ["Zn", 1.64, 2.64, 0.27], ["Mg", 0.0, -2.2, -2.45], ["Mg", 3.33, -0.22, 0.28], ["Mg", -3.33, -0.22, 0.28], ["Zn", 1.6, -3.04, 0.28], ["Zn", -1.62, -3.04, 0.28], ["Zn", 1.63, 0.71, 2.99], ["Zn", -1.64, 0.71, 2.99], ["O", 1.65, 2.6, -1.73]]}}}, "notes": {"on all the methods": ["Charges from +3 to +1 were calculated, and 0 only with a trapped electron, in a supercell of 64 atoms whose images lie 10.0 Å apart. There, at one mean-value k-point, away from Γ, VASP relaxed 27 defect structures with PBEsol, and then, with r²SCAN, the best at each charge that the defect held. A relaxation stops, often at its first step in the second functional, once it is predicted to gain under 4 meV more in the first or 8 meV in the second (16 after its first step), and that gain is counted. One that runs out of steps may have up to 50 meV left. The size correction (after Kumagai and Oba) uses a static permittivity of 6.5 to 7.7 by axis. Of the structures in PBEsol, 12 began from random distortions, at charges of +3, +2 and +1. Where PBEsol left other forms near the best there, the lowest few were relaxed in r²SCAN too. Last, two in PBEsol began from the best structure of a nearby charge. That stage found no clearly lower state that is counted. Since the first supercell's size can decide between close structures, one more of them, at a charge of +3, was relaxed in r²SCAN in a larger one too. No clearly lower state came of that.", "Only the nearest neighbours are listed, so longer bonds may be left out.", "Every value leaves out spin–orbit coupling, which in r²SCAN hardly changes the host's gap.", "The host was relaxed with its symmetry kept. On a coarser k-mesh that both codes took, VASP's gap with the supercell's PAW files differs from our DFT code's in HSE06 by −0.040 eV (−1.0%), and in DD-RSH-CAM by −0.059 eV (−1.0%). The conduction-band bottom is set by our DFT code's gap, so depths below it from VASP's cells would change by as much against VASP's own.", "DD-RSH-CAM's share of exact exchange comes from the electronic permittivity in r²SCAN, and wasn't made self-consistent. Fitted to the screening in the random-phase approximation on r²SCAN's bands, its inverse range is 1.39 Å⁻¹.", "The search can still miss a lower structure. In 91 settled defects of a random sample, twelve further random starting structures at each charge that they held lowered the least energy at some Fermi level by over 0.1 eV in 11, in r²SCAN's first supercell. The median of those falls was 0.4 eV (17% of the gap), and the largest 1.9 eV. Counting unstable charges too, 27 of 424 states fell by over 0.1 eV. This record's values include no such further random structures.", "To scale any error here, 0.1 eV is 2.6% of this crystal's gap in HSE06. The tests and other runs of ours that the methods' notes cite mostly used earlier builds of the programs."], "on r²SCAN": ["Aligned by the mean electrostatic potential, HSE06's valence-band top lies 0.92 eV below r²SCAN's, and its conduction-band bottom 0.29 eV above r²SCAN's, whose gap is 2.66 eV with the supercell's settings. Unless it is said below, a deep level stays put while those edges move, so its depth changes by that edge's shift.", "With r²SCAN, VASP also relaxed the states that are stable or nearly so in a larger supercell, of 160 atoms whose images lie 13.1 Å apart, and corrected them likewise. That changed their energies by −0.16 eV at +3, −0.04 eV at +2, −0.02 eV at +1 and 0.00 eV at 0 with the electron trapped. The results include those changes, while the structures and the relaxation that follows a capture are the first cell's. Any other charge takes the change of the nearest one that was repeated without a trapped carrier. Counting from the valence-band top, the first cell alone gave (+2/+1) at 0.73 eV; (+1/0) at 3.69 eV. Not all of that is settled.", "At the level (+1/0) the electron is localised on a single Bi (one with 4 O neighbours). Its energy is taken from the orbital that it fills, in the distorted cell with that orbital empty, since r²SCAN would spread it out, and moves with the conduction-band bottom from r²SCAN to HSE06. It isn't known whether the defect can turn negative, since no starting structure put a second electron into the first one's distortion.", "At a charge of +2, with one unpaired electron and 79% of the atoms' spin on four O, it has 4 O at 2.13 to 2.16 Å, where Mg had 4 O at 1.97 Å. At a charge of +1, it has 4 O at 2.19 to 2.27 Å, where Mg had 4 O at 1.97 Å. At a charge of 0 the defect has the localised electron. 49% of its orbital is on one Bi, with 13% on one O nearby. The Bi's 4 bonds to O, of 2.19 to 2.27 Å, lengthen by between 0.04 and 0.31 Å. The Bi moves 0.28 Å relative to those neighbours.", "These energies put the crystal 51 meV per atom above its competing phases of other formulas, so it is taken as level with them, which narrows the chemical potentials' range or fixes them.", "The following capture's numbers are only for information, and aren't settled, since the energy of one of its two charges isn't. At a charge of +2 the defect can capture an electron from the conduction-band bottom, which frees 3.12 eV. The atoms then move, by 1.9 amu^½ Å in mass-weighted distance, and give 0.64 eV to phonons, so the emission peaks at 2.47 eV. Of that relaxation, 0.30 eV is the correction for the cell's size, mostly for the ions' polarisation beyond it. The motion and its forces are only those within the cell. By the forces that set off that motion, the phonons' mean energy is 67 meV, and so the Huang–Rhys factor is 9.6. That makes the band 0.49 eV wide at half its height in the cold, and 0.53 eV at 300 K. The two states' parabolas cross 2.4 eV up, which is the classical barrier to capture without light. Any error in HSE06's gap passes into these energies.", "Spin–orbit coupling is left out, and could move a level in the 6p shell of Bi by half an eV or more, though hardly one in its 6s shell. No run was made at a negative charge, since the search stops where PBEsol shows no level of the defect's own for more electrons, so such a state isn't ruled out.", "At a charge of +2 the last hole lies on the host, is repelled by the defect, and is bound by less than the valence-band top moves from r²SCAN to HSE06, so that charge isn't counted. Whether a charge more positive than +1 is stable isn't known, since that turns on an energy that this method can't give.", "These numbers aren't settled, and are only for information. With the Fermi level at the valence-band top, the formation energy came out at −2.34 eV at a charge of +3 and −2.37 eV at +2. Counted from the valence-band top, the runs put the level (+2/+1) at 0.75 eV.", "O₂ is taken as no richer than at 1000 K and 1 bar, and all else is at 0 K. With the Fermi level less than 1.62 eV above the valence-band top its energy is below zero, so it would form until it had pushed the Fermi level back. No growth is in equilibrium with so unstable a crystal. ", "HSE06 often makes so wide a gap too narrow, by a few tenths of an eV or, in the widest, by over 2 eV, so levels may lie further from one edge or both than is given, and one just inside the true gap may be missed. The edges' error also passes into the formation energies of charged states, and of those with a shallow or localised carrier.", "The chemical potentials rest on energies at 0 K in r²SCAN, by our DFT code, of the elements, the host and any competing phases, each relaxed within its symmetry and searched for lower magnetic states in small cells. Those phases were picked from lists of known and predicted crystals by earlier calculations and learned potentials' estimates, so one may have been missed. Unmeasured cells that seem to be only the host with a little of the guest weren't counted."], "on HSE06": ["Our DFT code then relaxed the perfect cell and four of the defect's structures in HSE06, on the same lattice. The perfect cell's atoms moved by up to 0.01 Å, which gained 0.01 eV, and the defect's structures were given the same moves beforehand. The valence-band top and the gap of 3.87 eV are HSE06's by our DFT code for the crystal's own cell, whose atoms were relaxed likewise, but on a k-mesh and with its symmetry kept. That hardly changed the gap.", "A charge of +3 or +2 isn't counted, since in r²SCAN the last carrier at +2 lies on the host, and is repelled by the defect.", "At each structure's end our DFT code searched for a lower electronic state, with the net spin free. The atoms were held in that search, so it can miss a state that is lower only once they have moved. For the states that count it found none more than 0.03 eV lower.", "With r²SCAN, VASP also relaxed the states that are stable or nearly so in a larger supercell, of 160 atoms whose images lie 13.1 Å apart, and corrected them likewise. That changed their energies by −0.16 eV at +3, −0.04 eV at +2, −0.02 eV at +1 and 0.00 eV at 0. HSE06 wasn't run in that cell, and its energies at those charges are given the same changes. Any other charge takes the change of the nearest one that was repeated without a trapped carrier. Where its own electron is spread and not trapped, that state takes the change of the one without it.", "As the Fermi level rises through the gap, the defect's charge seems to go from +3 to +2, then +1, then 0. (+3/+2) isn't settled, and came out 0.05 eV above the valence-band top and 3.82 eV below the conduction-band bottom. (+2/+1) isn't settled, and came out 0.79 eV above the valence-band top and 3.08 eV below the conduction-band bottom. (+1/0) is shallow: no deeper state of its electron was found, and a hydrogen-like model with a calculated band mass of 0.3 free-electron masses binds it by roughly 0.084 eV. No negative state was found to be stable in the gap (but no starting structure put a second electron into the first one's distortion).", "Counting from the valence-band top, the study from r²SCAN's energies, in the same gap, has (+2/+1) at 0.75 eV; (+1/0) at 3.71 eV. That study's energy at a charge of 0 isn't plain r²SCAN's, whose self-interaction tends to spread a carrier. The trapped electron's energy is taken from its orbital, as calculated in the same structure without that carrier. Not all of that study's levels are settled.", "At a charge of +3, it has 4 O at 1.99 to 2.02 Å, where Mg had 4 O at 1.97 Å. At a charge of +2, with one unpaired electron and 88% of the atoms' spin on four O and one Bi, it has 4 O at 2.11 Å, where Mg had 4 O at 1.97 Å. At a charge of +1, it has 4 O at 2.18 to 2.25 Å, where Mg had 4 O at 1.97 Å.", "The defect's own relaxation in HSE06 gained 0.12 eV at +3, 0.06 eV at +2, 0.02 eV at +1 and 0.02 eV at 0.", "The following capture's numbers are only for information, and aren't settled, since one of its two states isn't counted as stable. At a charge of +2 the defect can capture an electron from the conduction-band bottom, which frees 3.08 eV. The atoms then move, by 1.9 amu^½ Å in mass-weighted distance, and give 0.79 eV to phonons, so the emission peaks at 2.29 eV. Of that relaxation, 0.31 eV is the correction for the cell's size, mostly for the ions' polarisation beyond it. The motion and its forces are only those within the cell. By the forces that set off that motion, the phonons' mean energy is 68 meV, and so the Huang–Rhys factor is 12. That makes the band 0.54 eV wide at half its height in the cold, and 0.58 eV at 300 K. The two states' parabolas cross 1.7 eV up, which is the classical barrier to capture without light. Any error in HSE06's gap passes into these energies.", "Spin–orbit coupling is left out, and could move a level in the 6p shell of Bi by half an eV or more, though hardly one in its 6s shell. No run was made at a negative charge, since the search stops where PBEsol shows no level of the defect's own for more electrons, so such a state isn't ruled out. That near the valence-band top, and at so high a charge, (+3/+2) may not lie in the gap at all, given the error of the correction for the cell's size.", "A shallow level's depth isn't the hybrid's own, since the model takes the mass and permittivity that the study in r²SCAN used. HSE06 often makes so wide a gap too narrow, by a few tenths of an eV or, in the widest, by over 2 eV, so levels may lie further from one edge or both than is given, and one just inside the true gap may be missed."], "on DD-RSH-CAM": ["Our DFT code then relaxed the perfect cell and four of the defect's structures in DD-RSH-CAM, on the same lattice. The perfect cell's atoms moved by up to 0.01 Å, which gained 0.01 eV, and the defect's structures were given the same moves beforehand. The valence-band top and the gap of 5.73 eV are DD-RSH-CAM's by our DFT code for the crystal's own cell, whose atoms were relaxed likewise, but on a k-mesh and with its symmetry kept. That widened the gap by 0.01 eV. DD-RSH-CAM's share of exact exchange falls from 100% at short range to 30% at long range, which is the inverse of the crystal's electronic permittivity, and is half way between at 0.3 Å.", "A charge of +3 or +2 isn't counted, since in r²SCAN the last carrier at +2 lies on the host, and is repelled by the defect.", "At each structure's end our DFT code searched for a lower electronic state, with the net spin free. The atoms were held in that search, so it can miss a state that is lower only once they have moved. For the states that count it found none more than 0.03 eV lower.", "With r²SCAN, VASP also relaxed the states that are stable or nearly so in a larger supercell, of 160 atoms whose images lie 13.1 Å apart, and corrected them likewise. That changed their energies by −0.16 eV at +3, −0.04 eV at +2, −0.02 eV at +1 and 0.00 eV at 0. DD-RSH-CAM wasn't run in that cell, and its energies at those charges are given the same changes. Any other charge takes the change of the nearest one that was repeated without a trapped carrier. Where its own electron is spread and not trapped, that state takes the change of the one without it.", "As the Fermi level rises through the gap, the defect's charge seems to go from +3 to +2, then +1, then 0. (+3/+2) isn't settled, and came out 1.36 eV above the valence-band top and 4.37 eV below the conduction-band bottom. (+2/+1) isn't settled, and came out 2.17 eV above the valence-band top and 3.56 eV below the conduction-band bottom. (+1/0) lies 5.52 eV above the valence-band top and 0.21 eV below the conduction-band bottom. No negative state was found to be stable in the gap (but no starting structure put a second electron into the first one's distortion).", "Counting from the valence-band top, the study from r²SCAN's energies, in HSE06's gap of 3.9 eV, has (+2/+1) at 0.75 eV; (+1/0) at 3.71 eV. That puts (+2/+1) 3.12 eV and (+1/0) 0.15 eV below HSE06's conduction-band bottom. That study's energy at a charge of 0 isn't plain r²SCAN's, whose self-interaction tends to spread a carrier. The trapped electron's energy is taken from its orbital, as calculated in the same structure without that carrier. Not all of that study's levels are settled.", "At a charge of +3, it has 4 O at 1.96 to 2.00 Å, where Mg had 4 O at 1.97 Å. At a charge of +2, with one unpaired electron and 93% of the atoms' spin on four O and one Bi, it has 4 O at 2.08 Å, where Mg had 4 O at 1.97 Å. At a charge of +1, it has 4 O at 2.17 to 2.24 Å, where Mg had 4 O at 1.97 Å. At a charge of 0, with one unpaired electron and 45% of the atoms' spin on one Bi, it has 4 O at 2.20 to 2.50 Å, where Mg had 4 O at 1.97 Å, and lies 0.3 Å off the site.", "The defect's own relaxation in DD-RSH-CAM gained 0.27 eV at +3, 0.11 eV at +2, 0.04 eV at +1 and 0.04 eV at 0.", "The following capture's numbers are only for information, and aren't settled, since one of its two states isn't counted as stable. At a charge of +2 the defect can capture an electron from the conduction-band bottom, which frees 3.56 eV. The atoms then move, by 1.9 amu^½ Å in mass-weighted distance, and give 0.89 eV to phonons, so the emission peaks at 2.67 eV. Of that relaxation, 0.32 eV is the correction for the cell's size, mostly for the ions' polarisation beyond it. The motion and its forces are only those within the cell. By the forces that set off that motion, the phonons' mean energy is 70 meV, and so the Huang–Rhys factor is 13. That makes the band 0.59 eV wide at half its height in the cold, and 0.63 eV at 300 K. The two states' parabolas cross 2.0 eV up, which is the classical barrier to capture without light. Any error in DD-RSH-CAM's gap passes into these energies.", "Spin–orbit coupling is left out, and could move a level in the 6p shell of Bi by half an eV or more, though hardly one in its 6s shell. No run was made at a negative charge, since the search stops where PBEsol shows no level of the defect's own for more electrons, so such a state isn't ruled out.", "In our tests on oxides of Zn, Cd or main-group metals, DD-RSH-CAM's gap was usually wider than the measured one, in nine of them by 0.7 eV on average. So this gap may be too wide, and levels may lie nearer one edge or both than is given."]}, "run_times": ["HSE06 single point, with a search for lower states, in our DFT code, 2 runs (64 atoms): 71 to 159 s each on 8 vCPUs (AMD EPYC).", "HSE06 relaxation, with a search for lower states, in our DFT code, 5 runs (64 atoms): 133 to 558 s each on 8 vCPUs (AMD EPYC).", "HSE06 band edges of the host in our DFT code (8 atoms): 12 s on 16 vCPUs (AMD EPYC).", "HSE06 relaxation of the host's own cell in our DFT code (8 atoms): 16 s on 8 vCPUs (AMD EPYC).", "HSE06 band edges of the host in our DFT code (8 atoms): 24 s on 8 vCPUs (AMD EPYC).", "DD-RSH-CAM single point, with a search for lower states, in our DFT code, 2 runs (64 atoms): 129 to 240 s each on 8 vCPUs (AMD EPYC).", "DD-RSH-CAM relaxation, with a search for lower states, in our DFT code, 5 runs (64 atoms): 191 to 957 s each on 8 vCPUs (AMD EPYC, Intel Xeon).", "DD-RSH-CAM band edges of the host in our DFT code (8 atoms): 14 s on 16 vCPUs (AMD EPYC).", "DD-RSH-CAM relaxation of the host's own cell in our DFT code (8 atoms): 81 s on 8 vCPUs (Intel Xeon).", "DD-RSH-CAM band edges of the host in our DFT code (8 atoms): 54 s on 8 vCPUs (Intel Xeon).", "HSE06 single point of a reference in our DFT code, 2 runs (2 atoms): 24 to 30 s each on 8 vCPUs (AMD EPYC).", "r²SCAN single point, with a search for lower states, in our DFT code, 4 runs (64 atoms): 29 to 123 s each on 8 vCPUs (AMD EPYC).", "r²SCAN single point of a reference in our DFT code, 2 runs (2 atoms): 4 to 5 s each on 8 vCPUs (AMD EPYC).", "G₀W₀ of the host in our DFT code (8 atoms): 10 s on 16 vCPUs (AMD EPYC).", "G₀W₀ of a doped supercell in our DFT code (64 atoms): 101 s on 16 vCPUs (AMD EPYC)."]}